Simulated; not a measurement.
{"material": "RhTe₂ on SiGe(001)", "family": "metallic compounds on silicon and germanium", "design": {"semiconductor": "SiGe", "face": "(001)", "contact": "RhTe2"}, "name": "RhTe₂ on SiGe(001)", "semiconductor": "SiGe", "semiconductor_face": "(001)", "contact": "RhTe2", "contact_structure": "relaxed from COD 1538719", "contact_space_group": "P-3m1", "spin": "none, so any magnetic order is left out", "terminating_element": null, "segregated_element": null, "method": "Periodic cells of alternating semiconductor and contact, each with two interfaces and its own orientation of the contact, which takes the strain. The learned potential PET-MAD chose each cell's endings and arrangement. Our DFT code then relaxed all but the semiconductor's middle in r²SCAN (PAW, 480 eV). A barrier joins r²SCAN's Fermi level to the bulk's HSE06 band edges through the electrostatic potential in that middle, with spin–orbit coupling in the valence edge. It and the interface energy are means of the cell's two interfaces. The interface energy is against the bulk semiconductor and the strained contact, whose strain energy is the learned potential's, at the chemical potentials given, which are in the middle of any range that is left free, and against the pure element for any added atoms. That with no reservoir has each cell at the potentials that favour it least, of those that the two crystals allow. A relaxation has settled once its forces are under 0.12 eV/Å and the next step promises under 0.03 eV, or once they are under 0.35 eV/Å and two steps have gained under 0.03 eV.", "check_against_measurements": {"summary": "This method failed its comparison with measurements on such contacts. Against published barriers of 12 compound contacts on Si and Ge, half of them sputtered nitrides and most with one reading, it was 0.30 eV off (root mean square). The difference between two contacts was 0.36 eV off, which is worse than the 0.26 eV of predicting none, and had the right sign in only 7 of 18 pairs that differ by 0.2 eV or more. Three of the nitrides, including the worst miss, had an amorphous layer at the interface, which the calculation lacks, but it fails without them too. SiGe and interface energies are unchecked. So these values are this method's, and aren't known to be a real contact's.", "properties": {}}, "notes": ["every interface is clean and at 0 K; the search lets the outer 3 to 4 Å of each crystal mix, which for a reactive metal can take up most or all of the contact, as that may be only 11 Å thick", "the search is short and can miss the lowest arrangement, and the barriers have no image lowering or band bending", "the k-mesh is shifted to leave out the zone's centre, so states at a band's very edge aren't sampled; a negative barrier means that the Fermi level lies in the band, and its size is rough", "VASP supplied the band edges' small steps from the k-mesh to the true extrema, and the spin–orbit shift", "SiGe is an ordered crystal, which stands for the alloy with equal parts"], "caution": "Some of these results are doubtful; see the notes after them.", "electron_barrier_eV": 0.72, "hole_barrier_eV": 0.32, "hse06_band_gap_eV": 1.03, "interface_energy_J_per_m2": 0.63, "interface_energy_with_no_reservoir_J_per_m2": 0.78, "values_are": "means over the cells", "cells_without_a_result": 0, "barrier_standard_error_eV": 0.13, "barrier_standard_error_is": "from these cells' scatter", "chemical_potentials_against_the_elements_eV": {"Si": 0.01, "Ge": 0.01, "Rh": -0.66, "Te": -0.32}, "cells": [{"contact_face": "(10-10)", "contact_strains_percent": [6.4, -0.4], "area_angstrom2": 92.2, "formula": "Ge54Rh12Si54Te30", "electron_barrier_eV": 0.34, "hole_barrier_eV": 0.7, "interface_energy_J_per_m2": 0.5, "rough_electron_barriers_at_the_semiconductors_upper_and_lower_faces_from_the_field_in_its_middle_eV": [0.4, 0.28], "k_mesh": [4, 2, 1], "largest_force_eV_per_angstrom": 0.102, "relaxation_settled": true, "thickest_mixed_layer_angstrom": 0.0, "contact_atoms": 42, "contact_atoms_over_3.6_angstrom_from_the_semiconductors": 28, "structure_from_the_learned_potential": {"lattice_angstrom": [[7.841, 0.0, 0.0], [0.0, 11.762, 0.0], [-3.929, -6.007, 37.627]], "species": ["Rh", "Rh", "Rh", "Rh", "Te", "Te", "Te", "Te", "Te", "Te", "Si", "Si", "Si", "Si", "Si", "Si", "Ge", "Ge", "Ge", "Ge", "Ge", "Ge", "Si", "Si", "Si", "Si", "Si", "Si", "Ge", "Ge", "Ge", "Ge", "Ge", "Ge", "Si", "Si", "Si", "Si", "Si", "Si", "Ge", "Ge", "Ge", "Ge", "Ge", "Ge", "Si", "Si", "Si", "Si", "Si", "Si", "Ge", "Ge", "Ge", "Ge", "Ge", "Ge", "Si", "Si", "Si", "Si", "Si", "Si", "Ge", "Ge", "Ge", "Ge", "Ge", "Ge", "Si", "Si", "Si", "Si", "Si", "Si", "Ge", "Ge", "Ge", "Ge", "Ge", "Ge", "Si", "Si", "Si", "Si", "Si", "Si", "Ge", "Ge", "Ge", "Ge", "Ge", "Ge", "Si", "Si", "Si", "Si", "Si", "Si", "Ge", "Ge", "Ge", "Ge", "Ge", "Ge", "Si", "Si", "Si", "Si", "Si", "Si", "Ge", "Ge", "Ge", "Ge", "Ge", "Ge", "Te", "Te", "Te", "Te", "Te", "Te", "Te", "Te", "Rh", "Rh", "Rh", "Rh", "Te", "Te", "Te", "Te", "Te", "Te", "Te", "Te", "Rh", "Rh", "Rh", "Rh", "Te", "Te", "Te", "Te", "Te", "Te", "Te", "Te"], "cartesian_positions_angstrom": [[1.96, 3.81, -15.774], [5.88, 3.394, -15.195], [1.958, 9.83, -15.182], [5.878, 9.777, -15.086], [0.028, 11.397, -14.146], [3.887, 11.394, -14.146], [3.848, 4.662, -14.139], [0.07, 4.656, -14.136], [1.962, 7.86, -13.331], [5.883, 7.789, -13.285], [0.75, 11.675, -11.726], [3.169, 11.675, -11.726], [3.16, 3.95, -11.764], [0.762, 3.953, -11.761], [3.895, 7.893, -11.66], [0.027, 7.896, -11.659], [0.104, 1.944, -10.554], [3.821, 1.944, -10.555], [3.847, 5.841, -10.403], [0.076, 5.844, -10.402], [3.857, 9.853, -10.327], [0.062, 9.856, -10.325], [5.883, 1.957, -9.237], [1.962, 1.965, -8.999], [5.881, 5.835, -9.105], [5.88, 9.856, -9.039], [1.959, 9.763, -8.88], [1.961, 5.923, -8.928], [5.882, 3.874, -7.715], [5.882, 0.064, -7.685], [5.881, 7.829, -7.694], [1.962, 3.922, -7.602], [1.961, 0.014, -7.586], [1.96, 7.829, -7.512], [3.939, 0.016, -6.246], [3.943, 3.912, -6.258], [3.959, 7.838, -6.227], [-0.018, 0.016, -6.246], [-0.021, 3.911, -6.258], [-0.04, 7.838, -6.227], [3.921, 1.96, -4.852], [3.921, 5.881, -4.852], [3.921, 9.802, -4.852], [0.0, 1.96, -4.852], [0.0, 5.881, -4.852], [0.0, 9.802, -4.852], [5.881, 9.802, -3.465], [5.881, 1.96, -3.465], [5.881, 5.881, -3.465], [1.96, 9.802, -3.465], [1.96, 1.96, -3.465], [1.96, 5.881, -3.465], [5.881, 0.0, -2.079], [5.881, 3.921, -2.079], [5.881, 7.841, -2.079], [1.96, 0.0, -2.079], [1.96, 3.921, -2.079], [1.96, 7.841, -2.079], [0.0, 7.841, -0.693], [0.0, 0.0, -0.693], [0.0, 3.921, -0.693], [3.921, 7.841, -0.693], [3.921, 0.0, -0.693], [3.921, 3.921, -0.693], [0.0, 9.802, 0.693], [0.0, 1.96, 0.693], [0.0, 5.881, 0.693], [3.921, 9.802, 0.693], [3.921, 1.96, 0.693], [3.921, 5.881, 0.693], [1.96, 5.881, 2.079], [1.96, 9.802, 2.079], [1.96, 1.96, 2.079], [5.881, 5.881, 2.079], [5.881, 9.802, 2.079], [5.881, 1.96, 2.079], [1.96, 7.841, 3.465], [1.96, 0.0, 3.465], [1.96, 3.921, 3.465], [5.881, 7.841, 3.465], [5.881, 0.0, 3.465], [5.881, 3.921, 3.465], [3.921, 3.921, 4.852], [3.921, 7.841, 4.852], [3.921, 0.0, 4.852], [7.841, 3.921, 4.852], [7.841, 7.841, 4.852], [7.841, 0.0, 4.852], [3.936, 5.892, 6.252], [3.934, 9.798, 6.259], [3.926, 1.95, 6.218], [7.826, 5.892, 6.252], [7.828, 9.798, 6.258], [7.836, 1.95, 6.218], [1.96, 1.935, 7.572], [5.88, 1.922, 7.603], [1.96, 5.933, 7.616], [1.959, 9.789, 7.627], [5.88, 5.876, 7.69], [5.88, 9.829, 7.693], [1.962, 3.923, 8.882], [1.959, 11.747, 8.982], [5.881, 3.837, 9.012], [5.878, 0.046, 9.106], [5.882, 7.862, 9.099], [1.961, 7.867, 9.085], [0.06, 3.767, 10.313], [3.861, 3.765, 10.315], [0.056, 0.046, 10.45], [3.858, 0.046, 10.452], [7.846, 7.842, 10.521], [3.916, 7.842, 10.521], [0.011, 5.709, 11.631], [3.906, 5.709, 11.631], [3.901, 9.863, 11.876], [0.008, 9.864, 11.876], [0.673, 1.976, 11.783], [3.236, 1.976, 11.785], [5.875, 10.623, 13.475], [1.954, 10.563, 13.537], [5.879, 5.664, 13.348], [1.959, 5.663, 13.379], [0.012, 2.145, 14.352], [3.893, 2.146, 14.353], [7.834, 7.833, 15.146], [3.913, 7.833, 15.147], [5.872, 3.769, 15.247], [1.952, 3.744, 15.303], [5.874, 9.416, 15.817], [1.953, 9.391, 15.89], [3.914, 10.942, 16.909], [3.92, 5.036, 16.54], [7.832, 10.941, 16.912], [7.825, 5.035, 16.54], [1.955, 2.435, 17.659], [1.953, 8.337, 18.268], [5.875, 2.464, 17.632], [5.874, 8.268, 18.168], [7.757, 9.744, 19.327], [7.837, 3.808, 18.917], [3.987, 9.745, 19.325], [3.91, 3.808, 18.917], [1.95, 10.982, 20.51], [1.952, 5.079, 20.199], [5.871, 11.42, 20.099], [5.873, 5.102, 20.135], [7.844, 2.49, 21.221], [7.84, 7.919, 21.243], [3.898, 2.49, 21.221], [3.902, 7.921, 21.24]]}, "structure_relaxed_in_r2scan": {"lattice_angstrom": [[7.841, 0.0, 0.0], [0.0, 11.762, 0.0], [-3.925, -6.083, 37.553]], "species": ["Rh", "Rh", "Rh", "Rh", "Te", "Te", "Te", "Te", "Te", "Te", "Si", "Si", "Si", "Si", "Si", "Si", "Ge", "Ge", "Ge", "Ge", "Ge", "Ge", "Si", "Si", "Si", "Si", "Si", "Si", "Ge", "Ge", "Ge", "Ge", "Ge", "Ge", "Si", "Si", "Si", "Si", "Si", "Si", "Ge", "Ge", "Ge", "Ge", "Ge", "Ge", "Si", "Si", "Si", "Si", "Si", "Si", "Ge", "Ge", "Ge", "Ge", "Ge", "Ge", "Si", "Si", "Si", "Si", "Si", "Si", "Ge", "Ge", "Ge", "Ge", "Ge", "Ge", "Si", "Si", "Si", "Si", "Si", "Si", "Ge", "Ge", "Ge", "Ge", "Ge", "Ge", "Si", "Si", "Si", "Si", "Si", "Si", "Ge", "Ge", "Ge", "Ge", "Ge", "Ge", "Si", "Si", "Si", "Si", "Si", "Si", "Ge", "Ge", "Ge", "Ge", "Ge", "Ge", "Si", "Si", "Si", "Si", "Si", "Si", "Ge", "Ge", "Ge", "Ge", "Ge", "Ge", "Te", "Te", "Te", "Te", "Te", "Te", "Te", "Te", "Rh", "Rh", "Rh", "Rh", "Te", "Te", "Te", "Te", "Te", "Te", "Te", "Te", "Rh", "Rh", "Rh", "Rh", "Te", "Te", "Te", "Te", "Te", "Te", "Te", "Te"], "cartesian_positions_angstrom": [[1.958, 3.852, -15.816], [5.878, 3.379, -15.142], [1.958, 9.89, -15.185], [5.879, 9.828, -15.084], [0.024, 11.438, -14.162], [3.892, 11.438, -14.16], [3.815, 4.639, -14.107], [0.1, 4.639, -14.108], [1.959, 7.887, -13.384], [5.879, 7.82, -13.323], [0.745, 11.665, -11.727], [3.172, 11.665, -11.726], [3.164, 3.923, -11.735], [0.754, 3.923, -11.737], [3.885, 7.887, -11.676], [0.032, 7.887, -11.677], [0.1, 1.915, -10.535], [3.82, 1.915, -10.533], [3.852, 5.842, -10.412], [0.068, 5.842, -10.413], [3.863, 9.84, -10.33], [0.056, 9.839, -10.33], [5.881, 1.949, -9.212], [1.96, 1.951, -8.993], [5.881, 5.836, -9.093], [5.88, 9.849, -9.031], [1.959, 9.751, -8.888], [1.96, 5.923, -8.936], [5.881, 3.874, -7.707], [5.881, 0.054, -7.675], [5.881, 7.829, -7.693], [1.96, 3.915, -7.616], [1.96, 0.003, -7.593], [1.96, 7.825, -7.518], [3.935, 0.011, -6.243], [3.936, 3.912, -6.257], [3.956, 7.837, -6.228], [-0.014, 0.011, -6.243], [-0.016, 3.912, -6.258], [-0.036, 7.837, -6.228], [3.921, 1.96, -4.852], [3.921, 5.881, -4.852], [3.921, 9.802, -4.852], [0.0, 1.96, -4.852], [0.0, 5.881, -4.852], [0.0, 9.802, -4.852], [5.881, 9.802, -3.465], [5.881, 1.96, -3.465], [5.881, 5.881, -3.465], [1.96, 9.802, -3.465], [1.96, 1.96, -3.465], [1.96, 5.881, -3.465], [5.881, 0.0, -2.079], [5.881, 3.921, -2.079], [5.881, 7.841, -2.079], [1.96, 0.0, -2.079], [1.96, 3.921, -2.079], [1.96, 7.841, -2.079], [0.0, 7.841, -0.693], [0.0, 0.0, -0.693], [0.0, 3.921, -0.693], [3.921, 7.841, -0.693], [3.921, 0.0, -0.693], [3.921, 3.921, -0.693], [0.0, 9.802, 0.693], [0.0, 1.96, 0.693], [0.0, 5.881, 0.693], [3.921, 9.802, 0.693], [3.921, 1.96, 0.693], [3.921, 5.881, 0.693], [1.96, 5.881, 2.079], [1.96, 9.802, 2.079], [1.96, 1.96, 2.079], [5.881, 5.881, 2.079], [5.881, 9.802, 2.079], [5.881, 1.96, 2.079], [1.96, 7.841, 3.465], [1.96, 0.0, 3.465], [1.96, 3.921, 3.465], [5.881, 7.841, 3.465], [5.881, 0.0, 3.465], [5.881, 3.921, 3.465], [3.921, 3.921, 4.852], [3.921, 7.841, 4.852], [3.921, 0.0, 4.852], [7.841, 3.921, 4.852], [7.841, 7.841, 4.852], [7.841, 0.0, 4.852], [3.935, 5.89, 6.251], [3.935, 9.797, 6.262], [3.922, 1.952, 6.233], [7.825, 5.89, 6.251], [7.825, 9.797, 6.262], [7.838, 1.952, 6.233], [1.959, 1.926, 7.607], [5.88, 1.917, 7.625], [1.959, 5.924, 7.613], [1.959, 9.785, 7.631], [5.88, 5.875, 7.685], [5.88, 9.828, 7.704], [1.959, 3.936, 8.908], [1.959, 11.726, 9.01], [5.879, 3.853, 9.022], [5.879, 0.036, 9.132], [5.88, 7.85, 9.097], [1.96, 7.853, 9.08], [0.05, 3.814, 10.342], [3.867, 3.814, 10.343], [0.056, -0.03, 10.485], [3.861, -0.03, 10.485], [7.846, 7.855, 10.519], [3.914, 7.855, 10.52], [0.014, 5.751, 11.696], [3.901, 5.751, 11.696], [3.907, 9.804, 12.014], [0.007, 9.804, 12.015], [0.68, 1.965, 11.739], [3.235, 1.965, 11.739], [5.877, 10.936, 13.429], [1.956, 10.866, 13.51], [5.878, 5.656, 13.44], [1.957, 5.634, 13.473], [0.018, 2.134, 14.314], [3.893, 2.133, 14.315], [7.832, 8.187, 14.779], [3.92, 8.187, 14.779], [5.876, 3.702, 15.222], [1.956, 3.666, 15.306], [5.876, 9.656, 15.684], [1.955, 9.616, 15.751], [3.915, 11.039, 16.885], [3.925, 5.0, 16.55], [7.837, 11.039, 16.885], [7.829, 5.0, 16.549], [1.954, 2.376, 17.637], [1.953, 8.377, 18.076], [5.875, 2.403, 17.589], [5.873, 8.33, 17.959], [7.741, 9.722, 19.234], [7.836, 3.687, 18.853], [4.006, 9.722, 19.234], [3.914, 3.687, 18.853], [1.953, 10.843, 20.491], [1.954, 4.996, 20.094], [5.874, 11.413, 20.024], [5.875, 5.029, 20.024], [7.849, 2.435, 21.196], [7.838, 7.898, 21.137], [3.9, 2.435, 21.197], [3.91, 7.898, 21.137]]}}, {"contact_face": "(01-11)", "contact_strains_percent": [5.0, -4.5], "area_angstrom2": 76.9, "formula": "Ge40Rh15Si40Te30", "electron_barrier_eV": 0.84, "hole_barrier_eV": 0.19, "interface_energy_J_per_m2": 0.55, "rough_electron_barriers_at_the_semiconductors_upper_and_lower_faces_from_the_field_in_its_middle_eV": [0.9, 0.77], "k_mesh": [4, 4, 1], "largest_force_eV_per_angstrom": 0.104, "relaxation_settled": true, "thickest_mixed_layer_angstrom": 0.0, "contact_atoms": 45, "contact_atoms_over_3.6_angstrom_from_the_semiconductors": 27, "structure_from_the_learned_potential": {"lattice_angstrom": [[3.921, 7.841, 0.0], [-7.841, 3.921, 0.0], [-1.098, -1.987, 37.189]], "species": ["Te", "Rh", "Rh", "Rh", "Te", "Te", "Te", "Te", "Rh", "Te", "Te", "Te", "Rh", "Te", "Rh", "Ge", "Ge", "Ge", "Ge", "Ge", "Si", "Si", "Si", "Si", "Si", "Ge", "Ge", "Ge", "Ge", "Ge", "Si", "Si", "Si", "Si", "Si", "Ge", "Ge", "Ge", "Ge", "Ge", "Si", "Si", "Si", "Si", "Si", "Ge", "Ge", "Ge", "Ge", "Ge", "Si", "Si", "Si", "Si", "Si", "Ge", "Ge", "Ge", "Ge", "Ge", "Si", "Si", "Si", "Si", "Si", "Ge", "Ge", "Ge", "Ge", "Ge", "Si", "Si", "Si", "Si", "Si", "Ge", "Ge", "Ge", "Ge", "Ge", "Si", "Si", "Si", "Si", "Si", "Ge", "Ge", "Ge", "Ge", "Ge", "Si", "Si", "Si", "Si", "Si", "Rh", "Te", "Rh", "Te", "Te", "Te", "Rh", "Te", "Te", "Te", "Rh", "Te", "Rh", "Rh", "Te", "Te", "Te", "Te", "Te", "Te", "Te", "Rh", "Rh", "Rh", "Te", "Te", "Te", "Te", "Te", "Te"], "cartesian_positions_angstrom": [[-0.541, 2.625, -15.465], [1.958, 8.23, -15.745], [-5.872, 5.614, -15.704], [-1.972, 6.914, -15.694], [-0.525, 9.163, -15.455], [-4.442, 7.82, -15.263], [0.876, 4.939, -12.653], [-3.014, 3.616, -12.332], [-0.493, 2.636, -12.779], [-3.042, 10.155, -12.623], [1.973, 8.274, -13.102], [-5.881, 5.602, -13.076], [-0.514, 9.183, -12.791], [-1.873, 6.958, -13.06], [-4.388, 7.785, -12.54], [-0.107, 2.559, -10.364], [-0.01, 9.653, -10.474], [0.048, 5.092, -10.152], [-3.911, 9.208, -10.288], [-4.0, 6.576, -10.397], [1.984, 5.831, -8.979], [-1.93, 9.762, -9.027], [-2.017, 1.97, -9.044], [-5.947, 5.992, -9.083], [-2.002, 5.924, -9.15], [1.989, 7.849, -7.654], [-5.913, 3.963, -7.722], [-1.869, 7.818, -7.622], [1.986, 3.914, -7.536], [-2.075, 3.958, -7.676], [0.054, 7.832, -6.226], [-3.985, 3.934, -6.253], [-3.863, 7.829, -6.228], [0.014, 0.006, -6.257], [-0.059, 3.931, -6.264], [-3.921, 1.96, -4.852], [-3.921, 5.881, -4.852], [-3.921, 9.802, -4.852], [0.0, 1.96, -4.852], [0.0, 5.881, -4.852], [1.96, 5.881, -3.465], [-1.96, 1.96, -3.465], [-1.96, 5.881, -3.465], [-1.96, 9.802, -3.465], [-5.881, 5.881, -3.465], [1.96, 7.841, -2.079], [-1.96, 3.921, -2.079], [-1.96, 7.841, -2.079], [-5.881, 3.921, -2.079], [1.96, 3.921, -2.079], [-3.921, 7.841, -0.693], [0.0, 0.0, -0.693], [0.0, 3.921, -0.693], [0.0, 7.841, -0.693], [-3.921, 3.921, -0.693], [-3.921, 9.802, 0.693], [0.0, 1.96, 0.693], [0.0, 5.881, 0.693], [-3.921, 1.96, 0.693], [-3.921, 5.881, 0.693], [-1.96, 5.881, 2.079], [-1.96, 9.802, 2.079], [-5.881, 5.881, 2.079], [1.96, 5.881, 2.079], [-1.96, 1.96, 2.079], [-1.96, 7.841, 3.465], [-5.881, 3.921, 3.465], [1.96, 3.921, 3.465], [1.96, 7.841, 3.465], [-1.96, 3.921, 3.465], [0.0, 3.921, 4.852], [0.0, 7.841, 4.852], [-3.921, 3.921, 4.852], [-3.921, 7.841, 4.852], [0.0, 0.0, 4.852], [0.067, 5.871, 6.253], [-3.934, 1.953, 6.261], [-3.985, 5.893, 6.222], [-3.851, 9.787, 6.253], [-0.058, 1.971, 6.225], [2.078, 5.854, 7.681], [-1.981, 5.9, 7.527], [-5.979, 5.904, 7.626], [-1.927, 9.756, 7.728], [-1.99, 1.962, 7.662], [2.005, 3.883, 9.139], [-1.893, 7.733, 9.078], [2.021, 7.847, 9.038], [-5.912, 3.952, 9.015], [-1.992, 3.98, 8.959], [-3.84, 7.014, 10.327], [-3.93, 4.587, 10.281], [-0.052, 4.745, 10.136], [0.021, 0.078, 10.492], [0.121, 7.136, 10.333], [-3.455, 5.952, 12.417], [1.875, 2.877, 12.942], [0.501, 0.658, 12.677], [-1.967, 8.141, 12.942], [-1.987, 1.56, 12.981], [-4.815, 3.595, 12.525], [0.488, 7.186, 12.649], [3.025, 6.206, 12.258], [-0.872, 4.883, 12.555], [-3.399, 5.928, 15.187], [1.97, 2.914, 15.586], [0.518, 0.668, 15.386], [-1.971, 8.136, 15.582], [-1.966, 1.6, 15.634], [0.538, 7.206, 15.382], [-0.518, 3.836, 15.914], [3.385, 5.177, 15.876], [-4.458, 2.532, 15.915], [1.951, 2.983, 18.246], [-1.982, 8.211, 18.244], [-1.983, 1.683, 18.295], [-0.549, 3.92, 18.543], [3.373, 5.228, 18.513], [-4.475, 2.613, 18.56], [-3.048, 4.862, 18.833], [0.881, 6.164, 18.782], [0.882, -0.364, 18.823], [-0.58, 4.004, 21.179], [3.357, 5.315, 21.161], [-4.482, 2.666, 21.202]]}, "structure_relaxed_in_r2scan": {"lattice_angstrom": [[3.921, 7.841, 0.0], [-7.841, 3.921, 0.0], [-1.08, -2.209, 36.985]], "species": ["Te", "Rh", "Rh", "Rh", "Te", "Te", "Te", "Te", "Rh", "Te", "Te", "Te", "Rh", "Te", "Rh", "Ge", "Ge", "Ge", "Ge", "Ge", "Si", "Si", "Si", "Si", "Si", "Ge", "Ge", "Ge", "Ge", "Ge", "Si", "Si", "Si", "Si", "Si", "Ge", "Ge", "Ge", "Ge", "Ge", "Si", "Si", "Si", "Si", "Si", "Ge", "Ge", "Ge", "Ge", "Ge", "Si", "Si", "Si", "Si", "Si", "Ge", "Ge", "Ge", "Ge", "Ge", "Si", "Si", "Si", "Si", "Si", "Ge", "Ge", "Ge", "Ge", "Ge", "Si", "Si", "Si", "Si", "Si", "Ge", "Ge", "Ge", "Ge", "Ge", "Si", "Si", "Si", "Si", "Si", "Ge", "Ge", "Ge", "Ge", "Ge", "Si", "Si", "Si", "Si", "Si", "Rh", "Te", "Rh", "Te", "Te", "Te", "Rh", "Te", "Te", "Te", "Rh", "Te", "Rh", "Rh", "Te", "Te", "Te", "Te", "Te", "Te", "Te", "Rh", "Rh", "Rh", "Te", "Te", "Te", "Te", "Te", "Te"], "cartesian_positions_angstrom": [[-0.531, 2.662, -15.459], [1.966, 8.255, -15.674], [-5.849, 5.642, -15.601], [-1.962, 6.941, -15.616], [-0.523, 9.214, -15.466], [-4.432, 7.856, -15.243], [0.857, 4.924, -12.634], [-3.001, 3.608, -12.368], [-0.486, 2.617, -12.738], [-2.993, 10.147, -12.654], [1.992, 8.24, -13.025], [-5.887, 5.583, -12.957], [-0.496, 9.162, -12.773], [-1.848, 6.919, -12.979], [-4.373, 7.826, -12.478], [-0.116, 2.59, -10.314], [-0.012, 9.647, -10.463], [0.046, 5.104, -10.125], [-3.926, 9.252, -10.306], [-4.016, 6.551, -10.387], [1.977, 5.84, -8.964], [-1.941, 9.749, -9.024], [-2.021, 1.953, -9.028], [-5.956, 5.953, -9.08], [-2.005, 5.907, -9.14], [1.985, 7.846, -7.639], [-5.919, 3.944, -7.71], [-1.883, 7.804, -7.619], [1.998, 3.903, -7.544], [-2.08, 3.948, -7.666], [0.043, 7.828, -6.226], [-3.987, 3.927, -6.246], [-3.864, 7.828, -6.222], [0.01, 0.004, -6.251], [-0.053, 3.928, -6.266], [-3.921, 1.96, -4.852], [-3.921, 5.881, -4.852], [-3.921, 9.802, -4.852], [0.0, 1.96, -4.852], [0.0, 5.881, -4.852], [1.96, 5.881, -3.465], [-1.96, 1.96, -3.465], [-1.96, 5.881, -3.465], [-1.96, 9.802, -3.465], [-5.881, 5.881, -3.465], [1.96, 7.841, -2.079], [-1.96, 3.921, -2.079], [-1.96, 7.841, -2.079], [-5.881, 3.921, -2.079], [1.96, 3.921, -2.079], [-3.921, 7.841, -0.693], [0.0, 0.0, -0.693], [0.0, 3.921, -0.693], [0.0, 7.841, -0.693], [-3.921, 3.921, -0.693], [-3.921, 9.802, 0.693], [0.0, 1.96, 0.693], [0.0, 5.881, 0.693], [-3.921, 1.96, 0.693], [-3.921, 5.881, 0.693], [-1.96, 5.881, 2.079], [-1.96, 9.802, 2.079], [-5.881, 5.881, 2.079], [1.96, 5.881, 2.079], [-1.96, 1.96, 2.079], [-1.96, 7.841, 3.465], [-5.881, 3.921, 3.465], [1.96, 3.921, 3.465], [1.96, 7.841, 3.465], [-1.96, 3.921, 3.465], [0.0, 3.921, 4.852], [0.0, 7.841, 4.852], [-3.921, 3.921, 4.852], [-3.921, 7.841, 4.852], [0.0, 0.0, 4.852], [0.057, 5.873, 6.267], [-3.934, 1.956, 6.257], [-3.979, 5.893, 6.229], [-3.856, 9.795, 6.252], [-0.046, 1.974, 6.228], [2.079, 5.865, 7.678], [-1.99, 5.898, 7.547], [-5.965, 5.917, 7.627], [-1.925, 9.777, 7.72], [-1.987, 1.965, 7.645], [2.013, 3.895, 9.152], [-1.892, 7.762, 9.085], [2.025, 7.865, 9.038], [-5.906, 3.974, 9.037], [-1.988, 3.967, 8.972], [-3.819, 7.068, 10.361], [-3.908, 4.581, 10.311], [-0.052, 4.75, 10.11], [0.015, 0.1, 10.504], [0.125, 7.13, 10.301], [-3.475, 5.933, 12.41], [1.847, 2.942, 12.905], [0.479, 0.704, 12.679], [-1.968, 8.184, 12.876], [-2.01, 1.617, 12.94], [-4.858, 3.634, 12.58], [0.472, 7.23, 12.623], [3.003, 6.241, 12.321], [-0.854, 4.915, 12.553], [-3.422, 5.952, 15.211], [1.948, 2.952, 15.553], [0.506, 0.678, 15.426], [-2.004, 8.178, 15.537], [-1.983, 1.639, 15.609], [0.511, 7.23, 15.408], [-0.532, 3.85, 15.834], [3.373, 5.204, 15.785], [-4.468, 2.551, 15.859], [1.955, 2.935, 18.232], [-1.992, 8.171, 18.222], [-1.973, 1.636, 18.3], [-0.545, 3.879, 18.473], [3.369, 5.197, 18.421], [-4.467, 2.562, 18.522], [-3.052, 4.824, 18.689], [0.873, 6.126, 18.612], [0.891, -0.412, 18.703], [-0.562, 3.839, 21.112], [3.373, 5.148, 21.077], [-4.466, 2.489, 21.161]]}}, {"contact_face": "(10-10)", "contact_strains_percent": [0.4, -6.1], "area_angstrom2": 61.5, "formula": "Ge38Rh16Si36Te24", "electron_barrier_eV": 0.88, "hole_barrier_eV": 0.16, "interface_energy_J_per_m2": 0.69, "rough_electron_barriers_at_the_semiconductors_upper_and_lower_faces_from_the_field_in_its_middle_eV": [0.82, 0.93], "k_mesh": [6, 2, 1], "largest_force_eV_per_angstrom": 0.089, "relaxation_settled": true, "thickest_mixed_layer_angstrom": 0.0, "contact_atoms": 40, "contact_atoms_over_3.6_angstrom_from_the_semiconductors": 22, "structure_from_the_learned_potential": {"lattice_angstrom": [[3.921, 3.921, 0.0], [-7.841, 7.841, 0.0], [-1.837, 4.427, 40.422]], "species": ["Te", "Te", "Te", "Te", "Te", "Te", "Rh", "Rh", "Rh", "Ge", "Ge", "Si", "Si", "Si", "Si", "Ge", "Ge", "Ge", "Ge", "Si", "Si", "Si", "Si", "Ge", "Ge", "Ge", "Ge", "Si", "Si", "Si", "Si", "Ge", "Ge", "Ge", "Ge", "Si", "Si", "Si", "Si", "Ge", "Ge", "Ge", "Ge", "Si", "Si", "Si", "Si", "Ge", "Ge", "Ge", "Ge", "Si", "Si", "Si", "Si", "Ge", "Ge", "Ge", "Ge", "Si", "Si", "Si", "Si", "Ge", "Ge", "Ge", "Ge", "Si", "Si", "Si", "Si", "Ge", "Ge", "Ge", "Ge", "Si", "Si", "Ge", "Si", "Ge", "Ge", "Si", "Ge", "Rh", "Rh", "Rh", "Rh", "Te", "Te", "Te", "Te", "Te", "Te", "Rh", "Rh", "Rh", "Te", "Te", "Te", "Te", "Te", "Te", "Rh", "Rh", "Rh", "Te", "Te", "Te", "Te", "Te", "Te", "Rh", "Rh", "Rh"], "cartesian_positions_angstrom": [[-1.94, 2.06, -15.892], [-4.65, 4.701, -15.781], [-3.359, 11.131, -15.774], [-4.058, 7.975, -14.747], [1.444, 2.552, -14.21], [-1.161, 5.624, -14.283], [1.405, 5.108, -13.454], [-1.888, 8.058, -13.299], [-3.836, 10.275, -13.225], [-5.438, 6.513, -12.828], [-2.053, 3.496, -12.751], [3.492, 4.611, -12.594], [-3.562, 7.626, -11.699], [0.066, 4.118, -11.745], [-0.203, 7.888, -11.686], [-3.974, 9.756, -10.667], [0.045, 2.006, -10.56], [-0.084, 5.956, -10.258], [-3.834, 5.796, -10.192], [-2.048, 9.838, -9.114], [-5.856, 9.783, -9.157], [-1.913, 1.993, -9.083], [-1.943, 5.864, -8.805], [1.984, 3.909, -7.721], [-5.9, 7.856, -7.687], [-1.996, 7.918, -7.604], [-1.93, 3.859, -7.546], [3.913, 3.924, -6.271], [0.06, 3.911, -6.241], [-3.936, 3.924, -6.229], [-3.961, 7.849, -6.243], [0.0, 1.96, -4.852], [0.0, 5.881, -4.852], [-3.921, 5.881, -4.852], [-3.921, 9.802, -4.852], [-1.96, 9.802, -3.465], [1.96, 1.96, -3.465], [-1.96, 1.96, -3.465], [-1.96, 5.881, -3.465], [-5.881, 7.841, -2.079], [1.96, 3.921, -2.079], [-1.96, 3.921, -2.079], [-1.96, 7.841, -2.079], [-3.921, 3.921, -0.693], [-3.921, 7.841, -0.693], [3.921, 3.921, -0.693], [0.0, 3.921, -0.693], [-3.921, 5.881, 0.693], [-3.921, 9.802, 0.693], [0.0, 1.96, 0.693], [0.0, 5.881, 0.693], [-1.96, 1.96, 2.079], [-1.96, 5.881, 2.079], [-5.881, 5.881, 2.079], [1.96, 1.96, 2.079], [-1.96, 3.921, 3.465], [-1.96, 7.841, 3.465], [-5.881, 7.841, 3.465], [1.96, 3.921, 3.465], [3.921, 3.921, 4.852], [0.0, 3.921, 4.852], [0.0, 7.841, 4.852], [-3.921, 7.841, 4.852], [-0.007, 1.963, 6.25], [-0.008, 5.87, 6.216], [-3.917, 5.886, 6.26], [-3.907, 9.801, 6.256], [-1.934, 5.836, 7.637], [1.918, 5.804, 7.62], [1.966, 2.046, 7.642], [-5.873, 5.9, 7.681], [-1.911, 3.824, 8.968], [-6.009, 7.945, 9.009], [-1.863, 7.796, 9.022], [1.953, 3.946, 9.165], [-3.965, 7.978, 10.185], [0.151, 7.664, 10.456], [-0.121, 3.167, 10.573], [-0.016, 0.603, 10.569], [-3.932, 5.935, 11.301], [-3.513, 9.381, 12.051], [1.588, 4.522, 12.235], [-1.718, 6.428, 12.292], [0.63, 6.612, 12.559], [3.672, 3.697, 12.776], [-0.633, 4.127, 12.862], [-1.378, 8.773, 13.033], [-5.626, 7.326, 13.958], [-0.102, 1.997, 14.153], [-2.944, 4.713, 14.227], [0.356, 5.443, 15.166], [-4.949, 10.58, 15.178], [-2.376, 7.953, 15.365], [0.011, 7.732, 16.517], [-2.567, 10.368, 16.399], [2.669, 5.102, 16.363], [-1.532, 3.515, 17.639], [-4.192, 6.138, 17.683], [-6.776, 8.769, 17.623], [-0.917, 6.805, 18.801], [-3.482, 9.449, 18.726], [1.761, 4.228, 18.718], [-1.184, 9.147, 20.008], [-3.755, 11.772, 19.951], [1.445, 6.543, 19.972], [-2.801, 4.908, 21.257], [-5.372, 7.562, 21.213], [-0.098, 2.377, 21.104], [-2.069, 8.272, 22.391], [-4.638, 10.857, 22.299], [0.524, 5.641, 22.3], [-2.308, 10.629, 23.559], [2.915, 5.39, 23.392], [0.249, 7.943, 23.614]]}, "structure_relaxed_in_r2scan": {"lattice_angstrom": [[3.921, 3.921, 0.0], [-7.841, 7.841, 0.0], [-2.183, 4.132, 40.447]], "species": ["Te", "Te", "Te", "Te", "Te", "Te", "Rh", "Rh", "Rh", "Ge", "Ge", "Si", "Si", "Si", "Si", "Ge", "Ge", "Ge", "Ge", "Si", "Si", "Si", "Si", "Ge", "Ge", "Ge", "Ge", "Si", "Si", "Si", "Si", "Ge", "Ge", "Ge", "Ge", "Si", "Si", "Si", "Si", "Ge", "Ge", "Ge", "Ge", "Si", "Si", "Si", "Si", "Ge", "Ge", "Ge", "Ge", "Si", "Si", "Si", "Si", "Ge", "Ge", "Ge", "Ge", "Si", "Si", "Si", "Si", "Ge", "Ge", "Ge", "Ge", "Si", "Si", "Si", "Si", "Ge", "Ge", "Ge", "Ge", "Si", "Si", "Ge", "Si", "Ge", "Ge", "Si", "Ge", "Rh", "Rh", "Rh", "Rh", "Te", "Te", "Te", "Te", "Te", "Te", "Rh", "Rh", "Rh", "Te", "Te", "Te", "Te", "Te", "Te", "Rh", "Rh", "Rh", "Te", "Te", "Te", "Te", "Te", "Te", "Rh", "Rh", "Rh"], "cartesian_positions_angstrom": [[-1.802, 2.099, -15.804], [-4.495, 4.71, -15.698], [-3.213, 11.185, -15.693], [-3.956, 7.905, -14.886], [1.551, 2.556, -14.567], [-1.113, 5.578, -14.352], [1.461, 4.965, -13.412], [-1.852, 8.025, -13.313], [-3.839, 10.12, -13.318], [-5.448, 6.491, -12.84], [-1.983, 3.354, -12.717], [3.24, 4.168, -12.129], [-3.576, 7.728, -11.713], [0.121, 4.029, -11.72], [-0.16, 7.867, -11.702], [-4.051, 9.841, -10.594], [0.027, 1.929, -10.489], [-0.094, 5.919, -10.277], [-3.83, 5.813, -10.238], [-2.039, 9.864, -9.118], [-5.904, 9.76, -9.059], [-1.949, 1.99, -9.052], [-1.949, 5.876, -8.825], [1.96, 3.916, -7.686], [-5.897, 7.836, -7.638], [-2.002, 7.924, -7.623], [-1.949, 3.874, -7.555], [3.903, 3.92, -6.255], [0.031, 3.912, -6.231], [-3.946, 3.93, -6.234], [-3.944, 7.845, -6.234], [0.0, 1.96, -4.852], [0.0, 5.881, -4.852], [-3.921, 5.881, -4.852], [-3.921, 9.802, -4.852], [-1.96, 9.802, -3.465], [1.96, 1.96, -3.465], [-1.96, 1.96, -3.465], [-1.96, 5.881, -3.465], [-5.881, 7.841, -2.079], [1.96, 3.921, -2.079], [-1.96, 3.921, -2.079], [-1.96, 7.841, -2.079], [-3.921, 3.921, -0.693], [-3.921, 7.841, -0.693], [3.921, 3.921, -0.693], [0.0, 3.921, -0.693], [-3.921, 5.881, 0.693], [-3.921, 9.802, 0.693], [0.0, 1.96, 0.693], [0.0, 5.881, 0.693], [-1.96, 1.96, 2.079], [-1.96, 5.881, 2.079], [-5.881, 5.881, 2.079], [1.96, 1.96, 2.079], [-1.96, 3.921, 3.465], [-1.96, 7.841, 3.465], [-5.881, 7.841, 3.465], [1.96, 3.921, 3.465], [3.921, 3.921, 4.852], [0.0, 3.921, 4.852], [0.0, 7.841, 4.852], [-3.921, 7.841, 4.852], [-0.022, 1.974, 6.254], [-0.008, 5.876, 6.215], [-3.909, 5.892, 6.248], [-3.91, 9.808, 6.245], [-1.934, 5.874, 7.625], [1.901, 5.85, 7.633], [1.959, 2.062, 7.617], [-5.863, 5.931, 7.64], [-1.896, 3.887, 8.99], [-5.997, 7.962, 8.967], [-1.841, 7.846, 8.982], [1.98, 3.967, 9.157], [-3.943, 8.066, 10.124], [0.112, 7.737, 10.477], [-0.118, 3.151, 10.583], [0.031, 0.615, 10.529], [-3.833, 6.056, 11.283], [-3.36, 9.479, 11.943], [1.645, 4.462, 12.073], [-1.562, 6.394, 12.179], [0.794, 6.587, 12.485], [3.726, 3.73, 12.736], [-0.522, 4.152, 12.918], [-1.246, 8.767, 12.917], [-5.583, 7.261, 14.027], [-0.098, 1.991, 14.17], [-2.856, 4.699, 14.232], [0.519, 5.472, 15.089], [-4.953, 10.493, 15.059], [-2.296, 7.908, 15.249], [0.046, 7.669, 16.47], [-2.614, 10.284, 16.374], [2.736, 4.999, 16.363], [-1.521, 3.413, 17.644], [-4.247, 6.039, 17.667], [-6.765, 8.655, 17.696], [-0.902, 6.72, 18.737], [-3.506, 9.368, 18.706], [1.749, 4.13, 18.653], [-1.219, 9.036, 19.986], [-3.809, 11.659, 19.965], [1.43, 6.423, 19.929], [-2.842, 4.796, 21.235], [-5.452, 7.396, 21.256], [-0.155, 2.244, 21.182], [-2.152, 8.111, 22.299], [-4.753, 10.713, 22.23], [0.471, 5.508, 22.182], [-2.454, 10.423, 23.581], [2.795, 5.221, 23.416], [0.163, 7.759, 23.575]]}}, {"contact_face": "(10-10)", "contact_strains_percent": [5.6, 0.4], "area_angstrom2": 92.2, "formula": "Ge54Rh17Si53Te32", "electron_barrier_eV": 0.81, "hole_barrier_eV": 0.22, "interface_energy_J_per_m2": 0.78, "rough_electron_barriers_at_the_semiconductors_upper_and_lower_faces_from_the_field_in_its_middle_eV": [0.75, 0.87], "k_mesh": [6, 2, 1], "largest_force_eV_per_angstrom": 0.109, "relaxation_settled": true, "thickest_mixed_layer_angstrom": 0.0, "contact_atoms": 49, "contact_atoms_over_3.6_angstrom_from_the_semiconductors": 28, "structure_from_the_learned_potential": {"lattice_angstrom": [[3.921, 3.921, 0.0], [-11.762, 11.762, 0.0], [5.162, -2.47, 38.466]], "species": ["Te", "Te", "Te", "Te", "Rh", "Rh", "Rh", "Rh", "Te", "Te", "Te", "Te", "Rh", "Si", "Si", "Si", "Si", "Ge", "Ge", "Ge", "Ge", "Ge", "Ge", "Si", "Si", "Si", "Si", "Si", "Si", "Ge", "Ge", "Ge", "Ge", "Ge", "Ge", "Si", "Si", "Si", "Si", "Si", "Si", "Ge", "Ge", "Ge", "Ge", "Ge", "Ge", "Si", "Si", "Si", "Si", "Si", "Si", "Ge", "Ge", "Ge", "Ge", "Ge", "Ge", "Si", "Si", "Si", "Si", "Si", "Si", "Ge", "Ge", "Ge", "Ge", "Ge", "Ge", "Si", "Si", "Si", "Si", "Si", "Si", "Ge", "Ge", "Ge", "Ge", "Ge", "Ge", "Si", "Si", "Si", "Si", "Si", "Si", "Ge", "Ge", "Ge", "Ge", "Ge", "Ge", "Si", "Si", "Si", "Si", "Si", "Si", "Ge", "Ge", "Ge", "Ge", "Ge", "Ge", "Si", "Si", "Si", "Si", "Si", "Si", "Ge", "Ge", "Ge", "Ge", "Ge", "Ge", "Si", "Te", "Te", "Te", "Te", "Rh", "Rh", "Rh", "Rh", "Te", "Te", "Te", "Te", "Te", "Te", "Te", "Te", "Rh", "Rh", "Rh", "Rh", "Te", "Te", "Te", "Te", "Te", "Te", "Te", "Te", "Rh", "Rh", "Rh", "Rh", "Te", "Te", "Te", "Te"], "cartesian_positions_angstrom": [[-2.073, 6.629, -14.994], [0.909, 3.938, -15.036], [-8.106, 12.927, -14.898], [-4.891, 9.948, -14.666], [0.418, 6.27, -14.052], [3.285, 3.674, -13.927], [-2.521, 8.924, -13.656], [-5.887, 12.211, -13.424], [-1.018, 2.285, -13.336], [-9.924, 10.927, -12.956], [-6.054, 7.539, -12.977], [-0.423, 7.965, -12.14], [0.829, 3.838, -12.081], [-3.765, 8.062, -11.885], [-7.538, 11.742, -11.826], [-4.322, 11.873, -11.729], [3.105, 3.846, -11.531], [0.096, 5.556, -10.573], [-3.828, 6.086, -10.473], [0.1, 2.019, -10.484], [-4.032, 9.894, -10.356], [-7.811, 9.846, -10.338], [-7.912, 13.64, -10.347], [-5.868, 5.947, -9.112], [-1.864, 5.817, -9.124], [-1.912, 2.057, -9.115], [-9.826, 9.846, -9.024], [-5.908, 9.783, -8.915], [-9.826, 13.643, -8.946], [-1.914, 7.841, -7.749], [1.958, 3.959, -7.705], [-1.964, 3.933, -7.632], [-5.888, 11.794, -7.617], [-5.871, 7.81, -7.582], [-9.841, 11.732, -7.547], [-7.85, 7.838, -6.227], [-7.843, 11.763, -6.225], [-0.01, 7.848, -6.261], [-3.865, 7.835, -6.271], [-0.058, -0.0, -6.23], [0.017, 3.931, -6.265], [-7.841, 9.802, -4.852], [-7.841, 13.722, -4.852], [-3.921, 5.881, -4.852], [-3.921, 9.802, -4.852], [0.0, 1.96, -4.852], [0.0, 5.881, -4.852], [-5.881, 5.881, -3.465], [-5.881, 9.802, -3.465], [1.96, 5.881, -3.465], [-1.96, 5.881, -3.465], [-9.802, 9.802, -3.465], [1.96, 1.96, -3.465], [-5.881, 7.841, -2.079], [-5.881, 11.762, -2.079], [-1.96, 3.921, -2.079], [-1.96, 7.841, -2.079], [-9.802, 11.762, -2.079], [1.96, 3.921, -2.079], [0.0, 7.841, -0.693], [-3.921, 7.841, -0.693], [0.0, 0.0, -0.693], [0.0, 3.921, -0.693], [-3.921, 11.762, -0.693], [-7.841, 11.762, -0.693], [-3.921, 5.881, 0.693], [-3.921, 9.802, 0.693], [0.0, 1.96, 0.693], [0.0, 5.881, 0.693], [-7.841, 9.802, 0.693], [-7.841, 13.722, 0.693], [1.96, 5.881, 2.079], [-1.96, 5.881, 2.079], [-9.802, 9.802, 2.079], [1.96, 1.96, 2.079], [-5.881, 5.881, 2.079], [-5.881, 9.802, 2.079], [-1.96, 3.921, 3.465], [-1.96, 7.841, 3.465], [-9.802, 11.762, 3.465], [1.96, 3.921, 3.465], [-5.881, 7.841, 3.465], [-5.881, 11.762, 3.465], [0.0, 0.0, 4.852], [0.0, 3.921, 4.852], [-3.921, 11.762, 4.852], [-7.841, 11.762, 4.852], [0.0, 7.841, 4.852], [-3.921, 7.841, 4.852], [0.048, 1.956, 6.219], [-0.038, 5.898, 6.229], [-7.804, 9.803, 6.248], [-7.82, 13.712, 6.231], [-3.954, 5.874, 6.272], [-3.953, 9.796, 6.266], [1.972, 5.888, 7.521], [-5.849, 13.678, 7.606], [-9.758, 13.713, 7.638], [-1.987, 5.893, 7.67], [-2.017, 9.803, 7.679], [-5.89, 9.799, 7.725], [-1.845, 3.856, 8.961], [2.001, 3.991, 8.938], [-9.764, 11.694, 8.974], [-2.066, 7.858, 9.102], [-5.988, 7.814, 9.12], [-5.85, 11.794, 9.112], [0.069, 7.747, 10.227], [0.041, 0.142, 10.33], [-7.841, 11.842, 10.413], [0.124, 3.767, 10.427], [-4.11, 7.91, 10.566], [-7.89, 8.137, 10.63], [-8.537, 13.858, 11.438], [-3.78, 5.772, 11.537], [0.047, 5.812, 11.61], [0.694, 1.901, 11.92], [-7.575, 10.108, 12.014], [-5.318, 8.858, 12.55], [-1.903, 5.83, 12.987], [-4.23, 11.22, 13.189], [-1.251, 8.642, 13.554], [1.583, 5.885, 13.723], [-7.388, 14.336, 13.7], [-8.751, 9.85, 14.226], [0.145, 1.271, 14.286], [-5.801, 7.248, 14.42], [-2.673, 4.414, 14.641], [-9.225, 12.308, 15.293], [-6.413, 9.573, 15.487], [-0.278, 3.681, 15.598], [-3.408, 6.82, 15.682], [-5.671, 13.068, 16.708], [3.175, 4.376, 16.724], [0.17, 7.267, 16.944], [-2.735, 10.184, 16.806], [-10.099, 11.588, 17.728], [-1.317, 2.792, 17.895], [-4.286, 5.752, 17.953], [-7.206, 8.674, 17.822], [-7.705, 11.126, 18.792], [1.108, 2.203, 18.881], [-1.88, 5.169, 19.048], [-4.799, 8.185, 18.95], [-7.166, 14.554, 20.008], [1.582, 5.8, 20.199], [-1.273, 8.728, 20.264], [-4.178, 11.651, 20.118], [0.091, 1.233, 21.15], [-2.81, 4.251, 21.38], [-5.723, 7.23, 21.267], [-8.647, 10.179, 21.058], [-9.25, 12.575, 22.117], [-0.406, 3.532, 22.355], [-3.437, 6.591, 22.558], [-6.23, 9.707, 22.114]]}, "structure_relaxed_in_r2scan": {"lattice_angstrom": [[3.921, 3.921, 0.0], [-11.762, 11.762, 0.0], [5.215, -2.352, 38.379]], "species": ["Te", "Te", "Te", "Te", "Rh", "Rh", "Rh", "Rh", "Te", "Te", "Te", "Te", "Rh", "Si", "Si", "Si", "Si", "Ge", "Ge", "Ge", "Ge", "Ge", "Ge", "Si", "Si", "Si", "Si", "Si", "Si", "Ge", "Ge", "Ge", "Ge", "Ge", "Ge", "Si", "Si", "Si", "Si", "Si", "Si", "Ge", "Ge", "Ge", "Ge", "Ge", "Ge", "Si", "Si", "Si", "Si", "Si", "Si", "Ge", "Ge", "Ge", "Ge", "Ge", "Ge", "Si", "Si", "Si", "Si", "Si", "Si", "Ge", "Ge", "Ge", "Ge", "Ge", "Ge", "Si", "Si", "Si", "Si", "Si", "Si", "Ge", "Ge", "Ge", "Ge", "Ge", "Ge", "Si", "Si", "Si", "Si", "Si", "Si", "Ge", "Ge", "Ge", "Ge", "Ge", "Ge", "Si", "Si", "Si", "Si", "Si", "Si", "Ge", "Ge", "Ge", "Ge", "Ge", "Ge", "Si", "Si", "Si", "Si", "Si", "Si", "Ge", "Ge", "Ge", "Ge", "Ge", "Ge", "Si", "Te", "Te", "Te", "Te", "Rh", "Rh", "Rh", "Rh", "Te", "Te", "Te", "Te", "Te", "Te", "Te", "Te", "Rh", "Rh", "Rh", "Rh", "Te", "Te", "Te", "Te", "Te", "Te", "Te", "Te", "Rh", "Rh", "Rh", "Rh", "Te", "Te", "Te", "Te"], "cartesian_positions_angstrom": [[-2.16, 6.587, -14.966], [0.868, 3.894, -14.953], [-8.142, 12.876, -14.797], [-4.916, 9.94, -14.606], [0.328, 6.247, -14.04], [3.282, 3.62, -13.893], [-2.524, 8.873, -13.615], [-5.858, 12.211, -13.403], [-1.119, 2.231, -13.281], [-9.907, 10.925, -12.966], [-6.046, 7.484, -12.988], [-0.444, 7.967, -12.146], [0.881, 3.901, -12.094], [-3.775, 8.058, -11.854], [-7.474, 11.756, -11.789], [-4.301, 11.877, -11.713], [3.18, 3.833, -11.524], [0.094, 5.534, -10.523], [-3.829, 6.095, -10.452], [0.126, 2.02, -10.486], [-4.029, 9.904, -10.346], [-7.788, 9.85, -10.338], [-7.882, 13.629, -10.318], [-5.868, 5.95, -9.095], [-1.869, 5.818, -9.094], [-1.887, 2.07, -9.109], [-9.794, 9.853, -9.003], [-5.896, 9.786, -8.898], [-9.807, 13.664, -8.936], [-1.913, 7.849, -7.736], [1.966, 3.971, -7.696], [-1.963, 3.933, -7.616], [-5.883, 11.797, -7.608], [-5.873, 7.815, -7.575], [-9.834, 11.744, -7.546], [-7.848, 7.837, -6.221], [-7.839, 11.767, -6.221], [-0.006, 7.848, -6.253], [-3.871, 7.834, -6.267], [-0.042, 0.001, -6.226], [0.019, 3.932, -6.261], [-7.841, 9.802, -4.852], [-7.841, 13.722, -4.852], [-3.921, 5.881, -4.852], [-3.921, 9.802, -4.852], [0.0, 1.96, -4.852], [0.0, 5.881, -4.852], [-5.881, 5.881, -3.465], [-5.881, 9.802, -3.465], [1.96, 5.881, -3.465], [-1.96, 5.881, -3.465], [-9.802, 9.802, -3.465], [1.96, 1.96, -3.465], [-5.881, 7.841, -2.079], [-5.881, 11.762, -2.079], [-1.96, 3.921, -2.079], [-1.96, 7.841, -2.079], [-9.802, 11.762, -2.079], [1.96, 3.921, -2.079], [0.0, 7.841, -0.693], [-3.921, 7.841, -0.693], [0.0, 0.0, -0.693], [0.0, 3.921, -0.693], [-3.921, 11.762, -0.693], [-7.841, 11.762, -0.693], [-3.921, 5.881, 0.693], [-3.921, 9.802, 0.693], [0.0, 1.96, 0.693], [0.0, 5.881, 0.693], [-7.841, 9.802, 0.693], [-7.841, 13.722, 0.693], [1.96, 5.881, 2.079], [-1.96, 5.881, 2.079], [-9.802, 9.802, 2.079], [1.96, 1.96, 2.079], [-5.881, 5.881, 2.079], [-5.881, 9.802, 2.079], [-1.96, 3.921, 3.465], [-1.96, 7.841, 3.465], [-9.802, 11.762, 3.465], [1.96, 3.921, 3.465], [-5.881, 7.841, 3.465], [-5.881, 11.762, 3.465], [0.0, 0.0, 4.852], [0.0, 3.921, 4.852], [-3.921, 11.762, 4.852], [-7.841, 11.762, 4.852], [0.0, 7.841, 4.852], [-3.921, 7.841, 4.852], [0.038, 1.953, 6.221], [-0.038, 5.901, 6.225], [-7.817, 9.804, 6.244], [-7.833, 13.712, 6.233], [-3.949, 5.874, 6.269], [-3.96, 9.796, 6.263], [1.961, 5.882, 7.519], [-5.859, 13.682, 7.598], [-9.772, 13.708, 7.64], [-1.982, 5.883, 7.662], [-2.015, 9.802, 7.663], [-5.906, 9.807, 7.709], [-1.856, 3.854, 8.954], [1.979, 3.984, 8.936], [-9.79, 11.689, 8.978], [-2.056, 7.853, 9.086], [-5.996, 7.818, 9.09], [-5.874, 11.798, 9.109], [0.068, 7.748, 10.228], [0.009, 0.131, 10.333], [-7.866, 11.846, 10.411], [0.096, 3.754, 10.421], [-4.101, 7.899, 10.518], [-7.898, 8.172, 10.595], [-8.571, 13.855, 11.458], [-3.772, 5.781, 11.529], [0.034, 5.807, 11.601], [0.667, 1.885, 11.913], [-7.544, 10.115, 12.021], [-5.292, 8.821, 12.547], [-1.913, 5.796, 12.967], [-4.208, 11.231, 13.175], [-1.243, 8.666, 13.551], [1.593, 5.859, 13.716], [-7.363, 14.32, 13.712], [-8.731, 9.83, 14.212], [0.143, 1.255, 14.275], [-5.792, 7.249, 14.428], [-2.671, 4.39, 14.609], [-9.217, 12.323, 15.25], [-6.413, 9.566, 15.499], [-0.267, 3.694, 15.554], [-3.406, 6.795, 15.699], [-5.681, 13.054, 16.716], [3.16, 4.376, 16.744], [0.172, 7.277, 16.957], [-2.744, 10.182, 16.821], [-10.09, 11.614, 17.705], [-1.299, 2.816, 17.873], [-4.295, 5.752, 17.961], [-7.21, 8.693, 17.821], [-7.714, 11.134, 18.762], [1.125, 2.212, 18.817], [-1.866, 5.184, 19.007], [-4.826, 8.193, 18.92], [-7.126, 14.572, 19.983], [1.603, 5.81, 20.178], [-1.271, 8.72, 20.288], [-4.164, 11.641, 20.133], [0.125, 1.261, 21.114], [-2.797, 4.248, 21.343], [-5.715, 7.221, 21.245], [-8.616, 10.175, 21.049], [-9.234, 12.585, 22.057], [-0.342, 3.597, 22.251], [-3.364, 6.653, 22.45], [-6.184, 9.728, 22.047]]}}], "notes_on_the_results": {"notes": ["at hole barriers under 0.13 eV the Fermi level is inside r²SCAN's own valence band, whose holes may hold the barrier up", "the search could add or remove atoms at the chemical potentials given, as if from a reservoir, and the interface energy includes what that gained; had the two crystals been their only source, with pure elements left over, the same cells would give 0.78 J/m², or less if those elements reacted in turn"]}, "run_times": ["structure search with the learned potential PET-MAD, 5 runs (114 to 156 atoms): 429 to 832 s each on 16 vCPUs (AMD EPYC).", "r²SCAN relaxation in our DFT code, 4 runs (114 to 156 atoms): 215 to 297 s each on 16 vCPUs (AMD EPYC, Intel Xeon).", "r²SCAN single point in our DFT code (150 atoms): 610 s on 16 vCPUs (Intel Xeon).", "r²SCAN single point in our DFT code, 3 runs (114 to 156 atoms): 105 to 234 s each on 16 vCPUs (AMD EPYC)."]}